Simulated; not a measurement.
{"formula": "Sc2MgMn", "space_group": "P4/mmm", "property": "relaxed structure and formation energy", "method": {"name": "r²SCAN", "program": "dft", "known_error": "On magnetic metals in our tests, it missed measured formation enthalpies by 0.08 eV per atom and volumes by 2% on average. Its competing phases and elements may have used any of our builds. Put on one zero, their energies agreed within 0.13 meV per atom in nine of ten, but about one magnetic run in fifty ended in another state."}, "notes": ["A learned potential took the relaxation's first steps, and DFT finished it. No distortion of lower symmetry was looked for, except any that an order of spins or orbitals brings, so the crystal may be unstable against one.", "The hull is built from a list of measured and predicted phases of these elements, in the same method. Most of those were relaxed by a learned potential and then loosely by DFT, which in a few left the potential's cell as it was.", "In our tests the cohesive energies of 22 transition metals missed by 0.4 eV per atom on average, and a compound carries its elements' errors in proportion.", "The states at the Fermi level are averaged over about 0.1 eV.", "r²SCAN can give a metal moments that are too large, or that the real one lacks, and can choose the wrong order."], "values": {"formation_energy_eV_per_atom": -0.07, "energy_above_hull_meV_per_atom": 3, "cohesive_energy_eV_per_atom": 3.32, "band_gap_eV": 0.0, "states_at_fermi_level_per_eV_per_atom": 0.92, "unenhanced_sommerfeld_coefficient_mJ_per_K2_per_mol_of_atoms": 2.16, "density_g_per_cm3": 3.28, "volume_Å3_per_atom": 21.43, "magnetic_order": "ferromagnetic", "kind_of_order_is_decided_in_this_method": true, "net_moment_μB_per_formula_unit": 2.81, "dimensions_of_bonding": 3, "is_polar": false, "nearest_neighbours_Å": {"Sc–Mn": 2.92, "Sc–Mg": 3.15}, "neighbours": {"Sc": "4 Mn at 2.92 Å, 4 Mg at 3.15 Å and 5 Sc (1 at 3.26 and 4 at 3.43 Å)", "Mg": "8 Sc at 3.15 Å and 4 Mg at 3.43 Å", "Mn": "8 Sc at 2.92 Å and 4 Mn at 3.43 Å"}, "shortest_distances_of_other_pairs_Å": {"Mg–Mn": 3.64}, "lowest_mixture_of_other_formulas": [{"formula": "Sc4Mg3", "space_group": "I4/mmm", "share_of_atoms": 0.583, "formation_energy_eV_per_atom": -0.036, "structure_is_from": "Alexandria"}, {"formula": "ScMn2", "space_group": "Fd-3m", "share_of_atoms": 0.375, "formation_energy_eV_per_atom": -0.138, "structure_is_by_analogy": true}, {"formula": "Sc", "share_of_atoms": 0.042}], "energy_above_that_mixture_meV_per_atom": 3}, "structure": {"cell": {"a": 3.429, "c": 7.288}, "sites": [["Sc", "2g", 0, 0, 0.2766], ["Mg", "1c", 0.5, 0.5, 0], ["Mn", "1d", 0.5, 0.5, 0.5]], "relaxed_in": "r²SCAN", "before_relaxation": {"source": "a calculated one from the Alexandria database", "space_group": "P4/mmm", "cell": {"a": 3.193, "c": 7.837}, "sites": [["Sc", "2g", 0, 0, 0.3024], ["Mg", "1c", 0.5, 0.5, 0], ["Mn", "1d", 0.5, 0.5, 0.5]]}}, "notes_on_the_results": {"notes": ["The formation energy is relative to hcp Sc (ferromagnetic in r²SCAN, unlike the real metal; the moments lower that metal by about 40 meV per Sc atom), hcp Mg and antiferromagnetic δ-Mn (lower in r²SCAN than its usual form).", "Another structure of this formula, one built by analogy in space group Fm-3m, lies 44 meV per atom above the crystal."]}, "run_times": {"relaxation_and_ground_state": ["The learned potential PET-OMat, first guess at the structure, which DFT may not use (4 atoms): 9 s on 4 vCPUs (AMD EPYC).", "r²SCAN single point, 17 runs (spin-polarised): from 7 s (4 atoms, 100 k-points) to 22 s (16 atoms, 100 k-points, light settings) on 4 vCPUs (AMD EPYC), summing to 3.5 min.", "r²SCAN single point, 2 runs (16 atoms, spin-polarised): 28 s (128 k-points, light settings) and 72 s (784 k-points) on 16 vCPUs (AMD EPYC).", "r²SCAN relaxation, 2 runs (4 atoms, spin-polarised): 13 s (432 k-points, 3 steps) and 34 s (486 k-points, 11 steps) on 4 vCPUs (AMD EPYC).", "r²SCAN relaxation, 4 runs (spin-polarised): from 14 s (8 atoms, 256 k-points, 6 steps) to 28 s (8 atoms, 224 k-points, 10 steps) on 16 vCPUs (AMD EPYC), summing to 83 s.", "r²SCAN single point (4 atoms, 384 k-points, spin-polarised, light settings): 9 s on 4 vCPUs (AMD EPYC).", "r²SCAN single point with band energies (4 atoms, 3,136 k-points, bands at 228 k-points, spin-polarised): 14 s on 16 vCPUs (AMD EPYC).", "Together these used 71 vCPU-minutes."]}}